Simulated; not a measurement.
{"formula": "Ag3NpF8", "space_group": "I4/mmm", "property": "magnetic ordering temperature, exchange couplings and magnons", "method": {"name": "r²SCAN linear response, with a classical Monte Carlo", "program": "The DFT code and UppASD 6.0.2", "known_error": "Our tests had too few crystals with such spins to give its error, but a weak ferromagnet's temperature can be over ten times too high."}, "notes": ["These values belong to the calculated collinear order, which may well not be the real one, and another order would have others.", "The spins are turned slightly, with all the electrons free to relax, and the energy is mapped on E = −Σ J e·e over pairs of unit vectors, so a positive J favours parallel spins.", "The response is on a k-mesh of 600 points, with 132 empty bands and a smearing of 0.1 eV.", "The response leaves out the U with which the crystal was relaxed.", "The Curie–Weiss temperature is much rougher than an ordering temperature, and can have the wrong sign where couplings compete.", "An element's sites are numbered as they come in the structure.", "The remaining notes are on the crystal's structure and ground state.", "The ground state's moments on neptunium are the spins alone, without the orbital moments that spin–orbit coupling brings. The real moments on neptunium, and their order, may be quite different, or they may vanish.", "r²SCAN+U can choose the wrong magnetic order, or give one to a crystal that really has none."], "caution": "Some of these results are doubtful; see the notes after them.", "structure": {"cell": {"a": 5.568, "c": 11.142}, "sites": [["Ag", "2a", 0, 0, 0], ["Ag", "4d", 0, 0.5, 0.25], ["Np", "2b", 0, 0, 0.5], ["F", "16m", 0.2345, 0.2345, 0.3833]], "relaxed_in": "r²SCAN+U (U = 1 eV on Np)", "starting_structure": "a calculated one, made by putting other elements into a structure from the Materials Project or the Crystallography Open Database and relaxing it with the learned potential PET-OMat"}, "values": {"curie_temperature_K": null}, "ground_state": {"method": "r²SCAN+U", "program": "dft", "energy_above_hull_meV_per_atom": 5, "magnetic_order": "ferromagnetic"}, "notes_on_the_results": {"notes": ["Because of the f moments of Np, none of the figures below is given as a value.", "An oxide or a halide without a gap is often a false metal, whose couplings can be far from the real crystal's.", "In this calculation it is a metal. Its spins are Np 2.00 μB, with what they induce around them. The moments on Ag1 (0.18 μB) and Ag2 (0.16 μB) count as induced, and not as spins. Spin–orbit coupling is left out, and the functional describes the f moments of Np badly, so what follows may be far from the truth.", "The chief couplings in meV, each with the first atom's number of such neighbours: Np–Np +7.02 (4 at 5.57 Å), +0.91 (8 at 6.82 Å), +1.72 (4 at 7.87 Å).", "All of one atom's couplings add up to: Np +43.1 meV. The model fades them out between 7 and 14 Å, and each sum is of the faded ones, though the chief couplings are given whole.", "In the model this order is stable against every small turn, so no spiral, canting or other order lies lower.", "In a classical Monte Carlo (UppASD) it orders at 126 K, against 167 K in mean field. The Curie–Weiss temperature is +167 K.", "Magnons, by UppASD's linear spin-wave theory without anisotropy: their band is 64 meV wide, and the stiffness D of ħω = Dq² is 260 meV Å², the geometric mean of three principal values that run from 130 to 370. That is an exchange stiffness A of 1.2 pJ/m. The higher magnons would be broadened by the electrons' spin flips.", "The remaining notes are on the crystal's structure and ground state.", "The ground state's Fermi level lies about 0.1 eV below a gap of about 1.8 eV, with 1 hole between them for every 12 atoms.", "The crystal comes out as a metal with its U, which suits insulators: a U favours moments, and an order of charges or orbitals that would open a gap can be missed."]}, "run_times": {"this_property": ["r²SCAN single point (12 atoms, 5×5×5 k-mesh, spin-polarised, light settings): 20 s on 4 vCPUs (Intel Xeon).", "r²SCAN single point with exchange couplings (12 atoms, 600 k-points, spin-polarised): 12 min on 16 vCPUs (Intel Xeon).", "UppASD, classical Heisenberg Monte Carlo temperature scan with the model's ground state and spin waves (1 spin and 35 couplings per cell, supercells of some thousands of spins): 26 s on 16 vCPUs (AMD EPYC).", "Together these used 3.3 vCPU-hours."]}}